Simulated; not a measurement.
{"formula": "WNiPt6", "space_group": "I4/mmm", "property": "orbital make-up of the electronic states", "method": {"name": "r²SCAN, with Löwdin's projections of the states", "program": "our DFT code", "known_error": "In our tests on 61 crystals, our DFT code and VASP agreed within 0.05 eV on a centre and 1 point on a share nine times in ten, but another choice of orbitals often changes a share by 10 to 60% of itself, and typically moves a centre by 0.1 eV, or by 0.3 for an early metal's d and 0.7 for a metal's p."}, "notes": ["Our DFT code projects the states on free atoms' orbitals, made orthogonal by Löwdin's method, and our own script averages over energy, so counts and shares are approximate.", "A shell's centre is the mean energy of the middle 80% of its filled states, over all its element's atoms, and its marks are the means around their 10% and 90% points. Its count includes its share of the bonds, so a formally empty shell has one too.", "Energies are from the Fermi level, and states are counted down to −12 eV, or −17 for W 5d. A shell may have gaps between its marks, so its centre is a mean and needn't be a level. Weight in a distant band can pull a mark far out, and the centre too.", "Densities of states are of both spins, and are converged to about 5%, except beside narrow peaks and in dips. Those at the Fermi level are averaged over about 0.1 eV, so beside a steep edge they take in its tail.", "The rest of the states lies in shells that aren't named, such as most elements' outer s, or in no orbital, as between the atoms. Most metals' empty p shells aren't projected on, so their neighbours' counts and shares take in part of that weight.", "These states are calculated without spin–orbit coupling, which would split Pt 5d and W 5d."], "structure": {"cell": {"a": 3.89, "c": 15.608}, "sites": [["W", "2a", 0, 0, 0], ["Ni", "2b", 0, 0, 0.5], ["Pt", "4e", 0, 0, 0.2531], ["Pt", "8g", 0, 0.5, 0.1156]], "relaxed_in": "r²SCAN", "starting_structure": "a calculated one from the Alexandria database"}, "values": {"filled_shells": {"W 5d": {"electrons_per_atom": 4.7, "centre_eV": -4.32, "lower_mark_eV": -6.8, "upper_mark_eV": -1.2}, "Ni 3d": {"electrons_per_atom": 8.8, "centre_eV": -2.01, "lower_mark_eV": -4.3, "upper_mark_eV": -0.6}, "Pt 5d": {"electrons_per_atom": 8.9, "centre_eV": -3.73, "lower_mark_eV": -6.4, "upper_mark_eV": -0.9}}, "states_at_the_fermi_level_per_eV_per_atom": 0.67, "mean_states_per_eV_per_atom_in_ranges_from_the_fermi_level": {"−1.5 to 0 eV": 1.09, "−0.3 to 0 eV": 0.88, "0 to 0.3 eV": 0.73, "0 to 1.5 eV": 0.73}, "shares_at_the_fermi_level_percent": {"Pt 5d": 62, "Ni 3d": 13, "W 5d": 13, "the rest": 13}, "states_at_the_fermi_level_per_eV_per_atom_of_its_element": {"W 5d": 0.67, "Ni 3d": 0.68, "Pt 5d": 0.55}}, "ground_state": {"method": "r²SCAN", "program": "our DFT code", "energy_above_hull_meV_per_atom": 38, "magnetic_order": "none"}, "notes_on_the_results": {"notes": ["Within 1.5 eV of the Fermi level the density of states, per eV and atom and averaged over about 0.1 eV, is highest (1.36) at the lower end of that range. Within 1.5 eV of the Fermi level it is lowest (0.40) at the upper end of that range."]}, "run_times": {"this_property": ["Our DFT code, r²SCAN single point with density of states (8 atoms, 10×10×10 k-mesh, 17×17×17 k-mesh for the density of states): 13 s on 16 vCPUs (AMD EPYC)."]}}